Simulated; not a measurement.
{"formula": "CoNiIr4", "space_group": "Cmc2_1", "property": "orbital make-up of the electronic states", "method": {"name": "r²SCAN, with Löwdin's projections of the states", "program": "our DFT code", "known_error": "In our tests on 61 crystals, our DFT code and VASP agreed within 0.05 eV on a centre and 1 point on a share nine times in ten, but another choice of orbitals often changes a share by 10 to 60% of itself, and typically moves a centre by 0.1 eV, or by 0.3 for an early metal's d and 0.7 for a metal's p."}, "notes": ["Our DFT code projects the states on free atoms' orbitals, made orthogonal by Löwdin's method, and our own script averages over energy, so counts and shares are approximate.", "A shell's centre is the mean energy of the middle 80% of its filled states, over all its element's atoms, and its marks are the means around their 10% and 90% points. Its count includes its share of the bonds, so a formally empty shell has one too.", "Energies are from the Fermi level, and states are counted down to −12 eV. A shell may have gaps between its marks, so its centre is a mean and needn't be a level. Weight in a distant band can pull a mark far out, and the centre too.", "Densities of states are of both spins, and are converged to about 5%, except beside narrow peaks and in dips. Those at the Fermi level are averaged over about 0.1 eV, so beside a steep edge they take in its tail.", "The rest of the states lies in shells that aren't named, such as most elements' outer s, or in no orbital, as between the atoms. Most metals' empty p shells aren't projected on, so their neighbours' counts and shares take in part of that weight.", "These states are calculated without spin–orbit coupling, which would split Ir 5d.", "The remaining notes are on the crystal's structure and ground state.", "r²SCAN puts the magnetic metals Cr, Fe and Co too low in energy beside many of their compounds, so one that has been made can seem unstable, most of all where that element is among its competing phases.", "r²SCAN can give a metal moments that are too large, or that the real one lacks, and can choose the wrong order."], "structure": {"cell": {"a": 3.75, "b": 11.136, "c": 7.573}, "sites": [["Co", "4a", 0, 0.1653, 0], ["Ni", "4a", 0, 0.3342, 0.2497], ["Ir", "4a", 0, 0.0009, 0.7498], ["Ir", "4a", 0, 0.1712, 0.4995], ["Ir", "4a", 0, 0.3308, 0.7514], ["Ir", "4a", 0, 0.4997, 0.5002]], "relaxed_in": "r²SCAN", "starting_structure": "a calculated one from the Alexandria database"}, "values": {"filled_shells": {"Co 3d": {"electrons_per_atom": 7.7, "centre_eV": -2.69, "lower_mark_eV": -5.1, "upper_mark_eV": -0.6}, "Ni 3d": {"electrons_per_atom": 8.8, "centre_eV": -2.19, "lower_mark_eV": -4.4, "upper_mark_eV": -0.8}, "Ir 5d": {"electrons_per_atom": 7.9, "centre_eV": -3.91, "lower_mark_eV": -6.7, "upper_mark_eV": -0.9}}, "states_at_the_fermi_level_per_eV_per_atom": 1.1, "mean_states_per_eV_per_atom_in_ranges_from_the_fermi_level": {"−1.5 to 0 eV": 1.15, "−0.3 to 0 eV": 1.05, "0 to 0.3 eV": 1.12, "0 to 1.5 eV": 1.0}, "shares_at_the_fermi_level_percent": {"Ir 5d": 61, "Ni 3d": 17, "Co 3d": 17, "the rest": 5}, "states_at_the_fermi_level_per_eV_per_atom_of_its_element": {"Co 3d": 1.13, "Ni 3d": 1.14, "Ir 5d": 1.0}}, "ground_state": {"method": "r²SCAN", "program": "our DFT code", "energy_above_hull_meV_per_atom": 57, "magnetic_order": "antiferromagnetic"}, "notes_on_the_results": {"notes": ["Within 1.5 eV of the Fermi level the density of states, per eV and atom and averaged over about 0.1 eV, is highest (1.44) at the lower end of that range. Within 1.5 eV of the Fermi level it is lowest (0.37) at the upper end of that range."]}, "run_times": {"this_property": ["Our DFT code, r²SCAN single point with density of states (24 atoms, 200 k-points, 972-point k-mesh for the density of states, spin-polarised): 6.4 min on 16 vCPUs (AMD EPYC)."]}}